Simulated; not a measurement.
{"formula": "CaAgP", "space_group": "P-62m", "property": "point defect", "of": {"defect": "Ca on Ag's site"}, "method": {"name": "r²SCAN supercell at one k-point, searched from several starting structures in PBEsol, corrected for its size, and set against HSE06's band edges", "program": "VASP 6.6.1, with our DFT code for the band edges and the permittivity, and pydefect 0.10.1 for the correction", "known_error": "This sort of defect wasn't checked systematically, but donors' levels deeper than 0.1 eV were 0.4 eV from measured ones on average, and anion vacancies' 0.6 eV; formation energies were 0.5 eV off for Schottky and Frenkel pairs, nearly all in halides, and a like calculation of neutral oxygen vacancies was 0.8 eV off; those tests had no host whose gap r²SCAN closes."}, "notes": ["Charges from +1 to −1 were calculated, in a supercell of 54 atoms whose images lie 10.9 Å apart. There, at one mean-value k-point, away from Γ, VASP relaxed eight defect structures with PBEsol, and then, with r²SCAN, the best at each charge that the defect held. A relaxation stops, often at its first step in the second functional, once it is predicted to gain under 4 meV more in the first or 8 meV in the second, and that gain is counted. One that runs out of steps may have up to 50 meV left. The size correction (after Kumagai and Oba) uses a static permittivity of 18 to 25 by axis, from our DFT code's perturbation theory with r²SCAN. That functional gives this crystal next to no gap, so the permittivity is a rough one, from a coarse k-mesh that avoids the points of high symmetry."], "caution": "Some of these results are doubtful; see the notes after them.", "values": {"host_band_gap_eV": 0.15, "stable_charges": [1, 0], "transition_levels": [{"charges": "+1/0", "above_valence_band_eV": 0.15, "below_conduction_band_eV": 0.01, "kind": "shallow donor"}], "formation_energy_with_fermi_level_at_valence_band_top_eV": {"+1": 0.87, "0": 1.02}, "formation_energy_with_fermi_level_in_mid_gap_eV": 0.95, "growth_for_these_energies": {"favours_the_defect": "most", "chemical_potentials_from_elements_at_0_K_eV": {"Ca": -1.5, "Ag": 0.0}, "in_equilibrium_with": ["elemental Ag", "solid Ca₄P₃ (structure by analogy)"]}, "opposite_growth": {"chemical_potentials_from_elements_at_0_K_eV": {"Ca": -2.33, "Ag": 0.0}, "in_equilibrium_with": ["elemental Ag", "solid Ca₅P₈ from the Materials Project"], "adds_to_formation_energy_eV": 0.82}}, "structure": {"cell": {"a": 7.031, "c": 4.184}, "sites": [["Ca", "3f", 0.4119, 0, 0], ["Ag", "3g", 0.7482, 0, 0.5], ["P", "1a", 0, 0, 0], ["P", "2d", "1/3", "2/3", 0.5]], "relaxed_in": "r²SCAN", "starting_structure": "a measured one from the Crystallography Open Database"}, "ground_state": {"method": "r²SCAN", "program": "our DFT code", "energy_above_hull_meV_per_atom": 0, "magnetic_order": "none"}, "notes_on_the_results": {"notes": ["Aligned by the mean electrostatic potential, HSE06's valence-band top lies 0.21 eV below r²SCAN's, and its conduction-band bottom 0.06 eV below r²SCAN's, whose gap is 0.01 eV with the supercell's settings. Since its bands meet or nearly do, r²SCAN's edges needn't be the same states as HSE06's, so whatever rests on them is rough. Unless it is said below, a deep level stays put while those edges move, so its depth changes by that edge's shift.", "The level (+1/0) is shallow: no deeper state of its electron was found by a search that began in PBEsol, and a hydrogen-like model with a calculated band mass of 0.18 free-electron masses binds it by under 0.01 eV.", "At a charge of +1, it has 4 P at 2.74 to 2.81 Å, 2 Ag at 3.05 Å and 2 Ca at 3.35 Å, where Ag had 4 P at 2.68 to 2.74 Å, 2 Ag at 3.07 Å and 2 Ca at 3.16 Å.", "At a charge of −1 the extra electrons spread widely from each of the search's usual starting structures that settled in PBEsol, whose conduction band lies too low. So three distorted starting structures were relaxed again at a k-point where that band lies 0.14 eV higher. None gave a settled structure with those electrons localised in the gap. A DX centre isn't ruled out.", "With so narrow a gap in r²SCAN the bands are far from parabolic, so the band mass is rough, and so is a shallow level's depth. Only the nearest neighbours are listed, so longer bonds may be left out.", "The remaining notes are on the crystal's structure and ground state.", "The ground state's bands, in r²SCAN, touch or overlap only slightly, and that functional can close a real gap."]}, "run_times": {"this_property": ["Our DFT code, r²SCAN single point (9 atoms, 96 k-points): 9 s on 4 vCPUs (AMD EPYC).", "Our DFT code, HSE06 single point with band energies, 3 runs (9 atoms, 112 k-points): from 54 s (bands at 1 k-point) to 71 s (bands at 3 k-points) on 16 vCPUs (AMD EPYC), summing to 3.1 min.", "Our DFT code, r²SCAN single point with band energies (9 atoms, 112 k-points, bands at 4 k-points): 10 s on 4 vCPUs (AMD EPYC).", "Our DFT code, r²SCAN DFPT permittivity and Born charges with their ground state (9 atoms, 54 k-points): 4.7 min on 4 vCPUs (AMD EPYC).", "Our DFT code, r²SCAN DFPT Γ-point phonons with their ground state (9 atoms, 54 k-points): 16 min on 4 vCPUs (AMD EPYC).", "pydefect, finite-size charge corrections, 7 runs: 2 to 3 s each on 4 vCPUs (AMD EPYC), summing to 15 s.", "Its runs, timed or not, include those on the perfect crystal, and any on an element, but not those behind its hull of competing phases."]}}